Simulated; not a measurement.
{"formula": "SnO2", "crystal": "SnO2", "space_group": "P4_2/mnm", "property": "how much a point defect lowers the lattice thermal conductivity", "of": {"defect": "Be on Sn's site", "site": "2a (0, 0, 0)", "charge": -2, "unpaired_electrons": 0, "guest's_distance_from_that_site_in_r²SCAN_Å": 0.79, "masses_amu": {"Be": 9.0, "Sn": 118.7}, "1e20_per_cm3_as_percent_of_the_atoms": 0.12}, "series": ["Defects on Sn's site in SnO2, at a charge of −2, as scatterers of heat", "Be on Sn's site in SnO2, at each charge, as a scatterer of heat", "Be on Sn's site in different crystals, at a charge of −2, as a scatterer of heat"], "method": {"programs": "VASP 6.6.1 for the forces, phono3py 4.13 for three-phonon scattering and the Boltzmann equation, FourPhonon 1.3 for four-phonon scattering, and our own scripts for the sum over the three lowest branches, isotope scattering (by Tamura's formula), relaxations, force constants and T-matrix", "steps": ["The defect's spin and starting structure were taken from a separate search of ours in VASP, among several structures. By that search's energies in r²SCAN, set against HSE06's band edges, this is its stable charge for Fermi levels from 1.85 to 2.85 eV above the valence-band top, in a gap of 2.85 eV.", "It was relaxed in r²SCAN in supercells of 72 and 192 sites, and from r²SCAN's structure in HSE06 and in PBEsol in 72, each at that method's own lattice constants, in a uniform background charge. Its distances and stretching constants are given for the large supercell in r²SCAN, and for the small one in the other two.", "In each of those, force constants were calculated for the guest and its first neighbours, and for any far-moved or spin-bearing atoms and their neighbours, by moves of ±0.02 Å, with symmetry used for equivalent atoms. In r²SCAN's small supercell that was done for the nearest 14 atoms, out to about the second neighbours, and every method takes the outer ones' part from there. HSE06 and PBEsol take the change from the small supercell to the large one from r²SCAN. Further out, to about 9 Å, the change in the force constants comes from the defect's strain and the pure crystal's third-order constants.", "Each phonon's rate of scattering is the T-matrix's, which holds to all orders for one defect in an endless crystal (after Mingo and others, 2010). It's averaged over the defect's orientations, multiplied by the concentration, and added to the phonon's other rates. A rate that is given for a frequency is a weighted mean over the phonons within about 12% of it, each scaled to it as the fourth power (or within about 20% and as the square, for the pure crystal's). So near a sharp resonance it can be far from the rate at that very frequency. Mass and bonds interfere, so their separate parts don't add up to the whole. A resonance here is a frequency at which one scattering channel's phase shift rises through an odd multiple of π/2, where that channel scatters as strongly as it can. It may be sharp or very broad, and is counted only if the shift goes on by at least 0.1π before it falls back. The shifts are found with the crystal's spectrum smoothed over about 0.2% of its highest frequency, so a resonance that needs a sharper feature of that spectrum, such as a flat band's edge, isn't counted. In 200 tests on coarser grids of frequencies and wavevectors, 96% gave the same result within 3%. In the others the lowest resonance moved by up to 60%, or was found on only one grid.", "The pure crystal was relaxed in each method, at 0 K and with no thermal expansion. HSE06's was relaxed in r²SCAN with the hybrid's change in the forces and stress added, as found in a supercell of 72 atoms.", "Its harmonic force constants come from moving each atom by ±0.02 Å, in r²SCAN in a supercell of 192 atoms. HSE06's and PBEsol's are those, plus the method's own difference from r²SCAN in 72 atoms. Each supercell has one k-point, away from Γ, and a cutoff of 420 eV. The dipoles' long-range part has VASP's Born charges in PBEsol, and the electronic permittivity in r²SCAN from our DFT code. It's multiplied by 1.06 in HSE06 and 0.89 in PBEsol, as fitted to their distant force constants.", "Its third- and fourth-order constants were fitted to the forces in small, randomly shaken supercells, in r²SCAN and in PBEsol. HSE06 has no fit of its own. It takes r²SCAN's, with the third order multiplied by 1.00, the ratio of the two methods' cubic forces in one shaken supercell.", "The conductivity is the lattice's alone, with three-phonon, four-phonon and natural isotope scattering, and is a mean over directions unless one is named. Relaxation times were summed over a mesh of 7,225 wavevectors, except in the three lowest branches, which our own script summed over 6,000 distinct ones that crowd towards Γ. There the three- and four-phonon rates are interpolated, with the three-phonon ones near Γ calculated on meshes two and four times as fine. For longer waves than were calculated, both are taken to fall as the square of the frequency. What the full solution of the Boltzmann equation adds to the relaxation times' result was taken from a mesh of 1,053 wavevectors, and the tunnelling between branches was added."], "known_error": "This method missed our pass mark against measurements at 300 K. For 11 impurities that give few free carriers, r²SCAN's added thermal resistivity is typically off by a factor of 1.6, either way, where the mark was 1.5. The worst three are off by 2.5 to 3, and the conductivity itself typically by 22%. Of 21 pairs of their samples that differ clearly, 15 are in the right order. A twelfth impurity gave no result. No oxide is in that check. It's much worse for dopants that give free carriers. For five in Si, 3C-SiC and GaN, the measured added resistivity is typically four times r²SCAN's, and can be far more, probably because the carriers' own scattering is left out. So these values aren't those of a crystal with that many free carriers. The change in the force constants is cut off beyond the nearest atoms, in every method alike. Against r²SCAN's own forces for a frozen sound wave, on ten dopants, that put the bonds' part of the scattering off by about 10% in the middle of the acoustic band, and by a typical factor of 1.5 (2.7 at worst) at the lowest frequencies tested, either way. Against published calculations of 12 defects, r²SCAN's added resistivity is within 40% for nine. For three shallow dopants it's about two to four times smaller than theirs, which we haven't explained."}, "results": {"r²SCAN": {"mean_conductivity_at_300_K_without_free_carriers_W_per_m_K": {"pure": 47.4, "1e17 per cm³": 47.4, "1e18 per cm³": 46.9, "1e19 per cm³": 43.4, "1e20 per cm³": 28.0, "1e21 per cm³": 11.0}, "defects_per_cm3_that_lower_it_by": {"a tenth": 1.2e+19, "half": 1.6e+20}, "with_1e20_defects_per_cm3": {"fall_at_300_K_percent": 41, "added_thermal_resistivity_at_300_K_m_K_per_kW": 15, "conductivity_at_300_K_with_part_of_the_scattering_W_per_m_K": {"the change of mass alone": 40.1, "the change of the bonds alone": 25.9}, "other_conductivities_W_per_m_K": {"across c, at 300 K": {"pure": 41.5, "with_defects": 24.9}, "along c, at 300 K": {"pure": 59.2, "with_defects": 34.2}, "at 200 K": {"pure": 80.8, "with_defects": 38.8}, "at 400 K": {"pure": 33.2, "with_defects": 22.1}, "at 600 K": {"pure": 20.8, "with_defects": 15.7}, "with boundaries that limit free paths to 20 nm, at 300 K": {"pure": 12.1, "with_defects": 8.96}, "with boundaries that limit free paths to 100 nm, at 300 K": {"pure": 23.9, "with_defects": 14.5}, "with boundaries that limit free paths to 1000 nm, at 300 K": {"pure": 37.8, "with_defects": 20.9}}, "below_which_half_of_the_heat_is_carried_by_relaxation_times_at_300_K": {"frequency_THz": {"pure": 3.1}, "free_path_nm": {"pure": 80}}, "mean_scattering_rates_of_phonons_at_300_K_per_ns": {"1.5 THz": {"by_the_defects": 4.7, "by_their_mass_alone": 0.59, "by_their_bonds_alone": 9.4, "in_the_pure_crystal": 15}, "2 THz": {"by_the_defects": 17, "by_their_mass_alone": 1.8, "by_their_bonds_alone": 110, "in_the_pure_crystal": 26}, "3 THz": {"by_the_defects": 88, "by_their_mass_alone": 9.3, "by_their_bonds_alone": 120, "in_the_pure_crystal": 52}, "4 THz": {"by_the_defects": 96, "by_their_mass_alone": 30, "by_their_bonds_alone": 94, "in_the_pure_crystal": 90}, "6 THz": {"by_the_defects": 150, "by_their_mass_alone": 64, "by_their_bonds_alone": 130, "in_the_pure_crystal": 170}, "8 THz": {"by_the_defects": 120, "by_their_mass_alone": 38, "by_their_bonds_alone": 110, "in_the_pure_crystal": 230}}}, "the_guest's_neighbours": [{"to": "1 O", "distance_Å": 1.61, "stretching_constant_eV_per_Å2": 6.7}, {"to": "2 O", "stretching_constant_eV_per_Å2": 4.8}, {"to": "2 O", "distance_Å": 2.59, "stretching_constant_eV_per_Å2": -1.8}, {"to": "1 O", "distance_Å": 2.66, "stretching_constant_eV_per_Å2": -1.5}], "Sn's_neighbours_in_the_pure_crystal": [{"to": "6 O", "distance_Å": 2.07, "stretching_constant_eV_per_Å2": 7.8}], "principal_stiffnesses_against_moving_that_atom_alone_eV_per_Å2": {"Be": [4.4, 13.8, 13.9], "Sn in the pure crystal": [20.3, 25.1, 33.6]}}, "HSE06": {"mean_conductivity_at_300_K_without_free_carriers_W_per_m_K": {"pure": 47.9, "1e17 per cm³": 47.9, "1e18 per cm³": 47.5, "1e19 per cm³": 44.0, "1e20 per cm³": 28.6, "1e21 per cm³": 11.2}, "defects_per_cm3_that_lower_it_by": {"a tenth": 1.2e+19, "half": 1.7e+20}, "with_1e20_defects_per_cm3": {"fall_at_300_K_percent": 40, "added_thermal_resistivity_at_300_K_m_K_per_kW": 14, "conductivity_at_300_K_with_part_of_the_scattering_W_per_m_K": {"the change of mass alone": 40.7, "the change of the bonds alone": 26.4}, "other_conductivities_W_per_m_K": {"across c, at 300 K": {"pure": 41.7, "with_defects": 25.4}, "along c, at 300 K": {"pure": 60.4, "with_defects": 35.0}, "at 200 K": {"pure": 82.1, "with_defects": 39.8}, "at 400 K": {"pure": 33.6, "with_defects": 22.5}, "at 600 K": {"pure": 21.0, "with_defects": 16.0}, "with boundaries that limit free paths to 20 nm, at 300 K": {"pure": 12.4, "with_defects": 9.18}, "with boundaries that limit free paths to 100 nm, at 300 K": {"pure": 24.1, "with_defects": 14.8}, "with boundaries that limit free paths to 1000 nm, at 300 K": {"pure": 38.1, "with_defects": 21.3}}, "below_which_half_of_the_heat_is_carried_by_relaxation_times_at_300_K": {"frequency_THz": {"pure": 3.1}, "free_path_nm": {"pure": 83}}, "mean_scattering_rates_of_phonons_at_300_K_per_ns": {"1.5 THz": {"by_their_mass_alone": 0.58, "by_their_bonds_alone": 7.7, "in_the_pure_crystal": 14}, "2 THz": {"by_the_defects": 16, "by_their_mass_alone": 1.8, "by_their_bonds_alone": 120, "in_the_pure_crystal": 25}, "3 THz": {"by_the_defects": 85, "by_their_mass_alone": 9.2, "by_their_bonds_alone": 120, "in_the_pure_crystal": 51}, "4 THz": {"by_the_defects": 94, "by_their_mass_alone": 29, "by_their_bonds_alone": 93, "in_the_pure_crystal": 90}, "6 THz": {"by_the_defects": 150, "by_their_mass_alone": 63, "by_their_bonds_alone": 130, "in_the_pure_crystal": 170}, "8 THz": {"by_the_defects": 110, "by_their_mass_alone": 33, "by_their_bonds_alone": 100, "in_the_pure_crystal": 220}}}, "lowest_resonance": {"frequency_THz": 4.7}, "the_guest's_neighbours": [{"to": "1 O", "distance_Å": 1.61, "stretching_constant_eV_per_Å2": 7.1}, {"to": "2 O"}, {"to": "2 O", "distance_Å": 2.63, "stretching_constant_eV_per_Å2": -1.8}, {"to": "1 O", "distance_Å": 2.68, "stretching_constant_eV_per_Å2": -1.6}], "Sn's_neighbours_in_the_pure_crystal": [{"to": "6 O", "distance_Å": 2.06, "stretching_constant_eV_per_Å2": 7.6}], "principal_stiffnesses_against_moving_that_atom_alone_eV_per_Å2": {"Be": [14.9, 15.0], "Sn in the pure crystal": [20.4, 24.5, 33.9]}}, "PBEsol": {"mean_conductivity_at_300_K_without_free_carriers_W_per_m_K": {"pure": 38.6, "1e17 per cm³": 38.6, "1e18 per cm³": 38.2, "1e19 per cm³": 35.2, "1e20 per cm³": 22.5, "1e21 per cm³": 8.87}, "defects_per_cm3_that_lower_it_by": {"a tenth": 1.1e+19, "half": 1.6e+20}, "with_1e20_defects_per_cm3": {"fall_at_300_K_percent": 42, "added_thermal_resistivity_at_300_K_m_K_per_kW": 19, "conductivity_at_300_K_with_part_of_the_scattering_W_per_m_K": {"the change of mass alone": 33.0, "the change of the bonds alone": 21.4}, "other_conductivities_W_per_m_K": {"across c, at 300 K": {"pure": 33.7, "with_defects": 20.0}, "along c, at 300 K": {"pure": 48.3, "with_defects": 27.4}, "at 200 K": {"pure": 65.4, "with_defects": 30.8}, "at 400 K": {"pure": 27.1, "with_defects": 17.8}, "at 600 K": {"pure": 16.9, "with_defects": 12.6}, "with boundaries that limit free paths to 20 nm, at 300 K": {"pure": 10.9, "with_defects": 7.99}, "with boundaries that limit free paths to 100 nm, at 300 K": {"pure": 20.7, "with_defects": 12.3}, "with boundaries that limit free paths to 1000 nm, at 300 K": {"pure": 31.4, "with_defects": 17.1}}, "below_which_half_of_the_heat_is_carried_by_relaxation_times_at_300_K": {"frequency_THz": {"pure": 3.0}, "free_path_nm": {"pure": 68}}, "mean_scattering_rates_of_phonons_at_300_K_per_ns": {"1.5 THz": {"by_the_defects": 7.3, "by_their_mass_alone": 0.69, "by_their_bonds_alone": 110, "in_the_pure_crystal": 19}, "2 THz": {"by_the_defects": 29, "by_their_mass_alone": 2.2, "by_their_bonds_alone": 53, "in_the_pure_crystal": 33}, "3 THz": {"by_the_defects": 95, "by_their_mass_alone": 12, "by_their_bonds_alone": 97, "in_the_pure_crystal": 65}, "4 THz": {"by_the_defects": 110, "by_their_mass_alone": 37, "by_their_bonds_alone": 99, "in_the_pure_crystal": 110}, "6 THz": {"by_the_defects": 140, "by_their_mass_alone": 53, "by_their_bonds_alone": 120, "in_the_pure_crystal": 170}, "8 THz": {"by_the_defects": 130, "by_their_mass_alone": 59, "by_their_bonds_alone": 120, "in_the_pure_crystal": 310}}}, "lowest_resonance": {"frequency_THz": 4.3}, "the_guest's_neighbours": [{"to": "1 O", "distance_Å": 1.63, "stretching_constant_eV_per_Å2": 6.1}, {"to": "2 O"}, {"to": "2 O", "distance_Å": 2.53, "stretching_constant_eV_per_Å2": -1.9}, {"to": "1 O", "distance_Å": 2.59, "stretching_constant_eV_per_Å2": -1.6}], "Sn's_neighbours_in_the_pure_crystal": [{"to": "6 O", "distance_Å": 2.07, "stretching_constant_eV_per_Å2": 7.3}], "principal_stiffnesses_against_moving_that_atom_alone_eV_per_Å2": {"Be": [3.6, 12.4, 12.8], "Sn in the pure crystal": [18.6, 22.7, 31.2]}}}, "structure": {"host": {"cell_in_Å": {"r²SCAN": {"a": 4.765, "c": 3.207}, "HSE06": {"a": 4.756, "c": 3.194}, "PBEsol": {"a": 4.772, "c": 3.216}}, "sites_in_r²SCAN": [["Sn", "2a", 0.0, 0.0, 0.0], ["O", "4f", 0.3058, 0.3058, 0.0]], "starting_structure": "a measured one from the Crystallography Open Database"}, "the_guest's_place_in_r²SCAN_as_fractions_of_the_cell": [0.982, 0.165, 0.0], "nearby_atoms_in_r²SCAN_in_Å_from_the_guest_with_x_along_a_and_y_in_the_plane_of_a_and_b": [["Be", 0.0, 0.0, 0.0], ["O", 1.44, 0.72, 0.0], ["O", -0.76, 0.22, 1.45], ["O", -0.76, 0.22, -1.45], ["O", 1.08, -1.71, 1.63], ["O", 1.08, -1.71, -1.63], ["O", -1.42, -2.25, 0.0], ["O", -1.41, 2.59, 0.0], ["Sn", 0.09, -0.8, 3.06], ["Sn", 0.1, -0.8, -3.06], ["Sn", -2.28, 1.59, 1.59], ["Sn", -2.28, 1.59, -1.59], ["Sn", 2.43, 1.57, 1.59], ["Sn", 2.43, 1.57, -1.59], ["O", -3.27, 0.71, 0.0]]}, "notes": {"on all the methods": ["These values are for this defect alone, spread at random, with no clusters or precipitates. The higher concentrations may be far more than the crystal can dissolve.", "A charged defect comes with free carriers or with other defects that balance its charge, and their own scattering is left out, as is any heat that carriers conduct. For a shallow dopant, the free carriers can scatter more than the dopant does.", "The charge's pull on the ions is included only within the supercell. In 16 tests in r²SCAN, carrying it on to 11 Å by Coulomb's law typically raised the added resistivity by about 10% (from −4 to +21%), so it's probably a little low here, unless other charges screen that pull. The rates at the lowest frequencies typically rose by half, and at most nearly threefold, while some others fell. In 56 more tests it moved the lowest resonance by over 10% in about a tenth, and at most by a factor of two.", "In r²SCAN the guest has moved 0.8 Å off the site of the Sn that it replaces, so it isn't a plain substitution.", "Spin–orbit coupling is left out.", "In r²SCAN, the added resistivity at 1e20 per cm³ changes by 2.1% without the finest mesh of wavevectors, by relaxation times, and by 8.6% if the second neighbours' own force constants come from the strain alone.", "The pure crystal's own force constants and scattering rates were calculated once beforehand, in 563 core-hours, which the runs below leave out.", "VASP prints its BRMIX warning once in a charged cell's first, rough run, since that starts from neutral atoms' density. That one is harmless."]}, "run_times": ["r²SCAN relaxation in VASP (72 atoms): 1,304 s on 16 vCPUs (AMD EPYC).", "r²SCAN force constants in VASP, 3 runs (72 atoms): 773 to 2,504 s each on 16 vCPUs (AMD EPYC, Intel Xeon).", "the change in the force constants, and the supercell's stability, 4 runs: 1 to 2 s each on 4 vCPUs (AMD EPYC, Intel Xeon).", "r²SCAN relaxation in VASP, 2 runs (192 atoms): 686 to 2,736 s each on 32 vCPUs (AMD EPYC, Intel Xeon).", "r²SCAN force constants in VASP, 5 runs (192 atoms): 2,949 to 5,083 s each on 32 vCPUs (AMD EPYC).", "the T-matrix, and the Boltzmann equation in phono3py, 3 runs: 262 to 309 s each on 16 vCPUs (AMD EPYC, Intel Xeon).", "the scattering's phase shifts, for any resonances, 3 runs: 70 to 84 s each on 16 vCPUs (Intel Xeon).", "HSE06 relaxation in VASP (72 atoms): 1,517 s on 32 vCPUs (AMD EPYC).", "HSE06 force constants in VASP, 5 runs (72 atoms): 1,154 to 1,761 s each on 32 vCPUs (AMD EPYC, Intel Xeon).", "PBEsol relaxation in VASP (72 atoms): 443 s on 16 vCPUs (Intel Xeon).", "PBEsol force constants in VASP (72 atoms): 1,125 s on 16 vCPUs (AMD EPYC)."]}